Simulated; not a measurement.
{"formula": "MgSe2", "space_group": "Pnnm", "property": "surface energy and band edges", "of": {"face": "(0 0 1)", "termination": "half a plane of MgSe2, with MgSe2 at 2.04 Å beneath it as cut"}, "method": {"name": "r²SCAN on a slab, with HSE06 for the band edges that are marked so", "program": "dft", "known_error": "In our tests on ten faces, ionisation energies were on average 0.4 eV off in HSE06 and 0.8 in r²SCAN, and up to 1.1 and 1.7 too low (MgO), and seven faces' affinities 0.3 and 0.4 eV off on average, and up to 0.9 and 1.2; the surface energy is untested."}, "notes": ["The cut leaves half of one plane on each side, and a face that ends in a whole plane can have very different values.", "The cut breaks 11.7 Mg–Se (2.73 Å) bonds per nm², for the two new faces together.", "The slab is bare and stoichiometric. A learned potential (PET-OMat) chose its cut and starting positions, from which r²SCAN relaxed it, with its middle held. A reconstruction may have been missed.", "The remaining notes are on the crystal's structure and ground state.", "The gap in r²SCAN is typically 20 to 30% too narrow, by our tests."], "caution": "The crystal's structure or ground state is in some doubt; see the notes after the results.", "structure": {"cell": {"a": 5.25, "b": 6.49, "c": 4.089}, "sites": [["Mg", "2a", 0, 0, 0], ["Se", "4g", 0.1816, 0.3906, 0]], "relaxed_in": "r²SCAN", "starting_structure": "a calculated one from the Alexandria database", "slab": {"atoms": 72, "thickness_A": 24.5, "surface_cell": {"a": 6.49, "b": 10.5, "gamma": 90.0}}}, "values": {"surface_energy_J_per_m2": 0.47, "ionisation_energy_eV": 5.5, "electron_affinity_eV": 4.01, "ionisation_energy_hse06_eV": 5.81, "electron_affinity_hse06_eV": 3.79, "gap_at_face_eV": 1.49, "tensile_surface_stress_averaged_over_directions_N_per_m": 0.4, "outer_atoms_move_out_from_slab_middle_A": {"Mg": -0.5, "Se": 0.03}}, "ground_state": {"method": "r²SCAN", "program": "dft", "energy_above_hull_meV_per_atom": 40, "magnetic_order": "none"}, "notes_on_the_results": {"notes": ["Another cut of this face gives 0.55 J/m².", "The remaining notes are on the crystal's structure and ground state.", "The crystal lies 40 meV per atom above another structure of this formula, one from the Materials Project in space group Pa-3."]}, "run_times": {"this_property": ["The learned potential PET-OMat, first guess at the structure, which DFT may not use (6 atoms): 7 s on 4 vCPUs (AMD EPYC).", "The learned potential PET-OMat, screening and relaxations of candidate slabs, 3 runs (at most 128 atoms): from 17 s (1 face) to 3.8 min (14 faces) on 16 vCPUs, summing to 4.6 min.", "r²SCAN relaxation in a fixed cell, 7 runs (cell with vacuum): from 15 s (18 atoms, 16 k-points, 4 steps) to 56 s (72 atoms, 6 k-points, 5 steps) on 16 vCPUs (Intel Xeon), summing to 3.5 min.", "r²SCAN relaxation in a fixed cell (12 atoms, 16 k-points, cell with vacuum, 5 steps): 25 s on 4 vCPUs (Intel Xeon).", "r²SCAN single point, 4 runs (cell with vacuum): from 17 s (42 atoms, 16 k-points) to 29 s (48 atoms, 8 k-points) on 16 vCPUs, summing to 98 s.", "r²SCAN single point, 12 runs: from 5 s (6 atoms, 80 k-points) to 77 s (36 atoms, 16 k-points, cell with vacuum) on 4 vCPUs (Intel Xeon), summing to 5.2 min.", "r²SCAN single point with band energies, 4 runs (cell with vacuum): from 16 s (18 atoms, 20 k-points, bands at 33 k-points) to 3.1 min (72 atoms, 8 k-points, bands at 17 k-points) on 16 vCPUs (Intel Xeon), summing to 5.0 min.", "r²SCAN single point with band energies, 2 runs (6 atoms, bands at 1 k-point): 6 s (60 k-points) and 8 s (128 k-points) on 4 vCPUs (Intel Xeon).", "HSE06 single point with band energies (6 atoms, 128 k-points, bands at 8 k-points): 21 s on 16 vCPUs (AMD EPYC).", "HSE06 single point, 4 runs (cell with vacuum): from 13 s (12 atoms, 9 k-points) to 2.4 min (48 atoms, 4 k-points) on 16 vCPUs (Intel Xeon), summing to 4.8 min.", "Together these used 5.7 vCPU-hours.", "These runs were for 4 cuts of its faces together."]}}